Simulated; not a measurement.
{"formula": "Li3Mg2NpS6", "space_group": "C2/m", "property": "magnetic ground state among collinear orders", "method": {"name": "r²SCAN", "program": "dft", "known_error": "On compounds of Ce, Yb and the actinides in our tests, it told rightly whether a magnet has a net moment or is an antiferromagnet in 29 of 41, and gave moments to 30 of 43 that have no magnetic order."}, "notes": ["The moments are spins alone, and a site's is that within a sphere whose radius is about 0.4 of its atom's shortest bond.", "A label such as S1 counts that element's sites, in the structure's order.", "The values with spin–orbit coupling rest on a further run, with no atom moved and the spins started along c. All the others leave it out. A small change in an actinide's spin doesn't show that the coupling matters little.", "A partly filled 5f shell has several states in r²SCAN, and a calculation can end in one that is up to 0.1 eV per atom above the lowest, with another gap and another ranking of the magnetic orders.", "The moments on neptunium are the spins alone, without the orbital moment, which opposes the spin and is usually as large or larger. The real moments on neptunium, and their order, may be quite different, or they may vanish.", "r²SCAN puts the filled 5f levels of neptunium too high and the empty ones too low, so the real gap may be much wider than r²SCAN's."], "caution": "Some of these results are doubtful; see the notes after them.", "values": {"magnetic_order": "antiferromagnetic", "kind_of_order_is_decided_in_this_method": true, "net_moment_μB_per_formula_unit": 0.0, "site_moments_μB": {"Np": [2.35, -2.35], "S1": [0.07, -0.07], "S2": [0.07, -0.07]}, "with_spin_orbit": {"sizes_of_spin_moments_μB": {"Np": 2.15}}, "without_it_on_the_same_k_points": {"sizes_of_spin_moments_μB": {"Np": 2.35}}, "list_of_orders": [{"order": "the ground state's order (spins opposed in 2/3 of the Np–Np pairs at 6.44 Å, all at 6.50 Å and all at 7.49 Å)", "energy_meV_per_magnetic_atom": -3.0}, {"order": "spins opposed in 2/3 of the Np–Np pairs at 6.44 Å, none at 6.50 Å and all at 7.49 Å", "energy_meV_per_magnetic_atom": -2.8}, {"order": "spins opposed in 2/3 of the Np–Np pairs at 6.44 Å, all at 6.50 Å and none at 7.49 Å", "energy_meV_per_magnetic_atom": -2.4}, {"order": "spins opposed in 2/3 of the Np–Np pairs at 6.44 Å, none at 6.50 Å and none at 7.49 Å", "energy_meV_per_magnetic_atom": -2.2}, {"order": "parallel spins", "energy_meV_per_magnetic_atom": 0}]}, "structure": {"cell": {"a": 6.436, "b": 11.15, "c": 6.501, "beta": 109.23}, "sites": [["Li", "2a", 0, 0, 0], ["Li", "4g", 0, 0.3352, 0], ["Mg", "4h", 0, 0.167, 0.5], ["Np", "2d", 0, 0.5, 0.5], ["S", "4i", 0.248, 0, 0.7419], ["S", "8j", 0.2471, 0.3337, 0.7439]], "relaxed_in": "r²SCAN", "starting_structure": "a calculated one from the Alexandria database"}, "ground_state": {"method": "r²SCAN", "program": "dft", "energy_above_hull_meV_per_atom": 22}, "notes_on_the_results": {"notes": ["By their coarse meshes of k-points, the list's energies can be several meV off.", "Spins are opposed in 2/3 of the Np–Np pairs at 6.44 Å and in all at 6.50 Å. With its spins parallel, the net moment is 2.00 μB per formula unit, which counts the spin outside the spheres too.", "This is the lowest state found from seven collinear starts. The list's distances and energies, per Np, are from rougher runs with fewer k-points, on the structure relaxed from parallel spins. With the full k-points, and relaxed only where that promised a gain, this state lies 3.0 meV per Np below parallel spins. Relaxing this order promised next to no gain, so its structure is the one to which the parallel start relaxed. The list leaves out further states, from +0.6 up."]}}